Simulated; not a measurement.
{"formula": "Rb2PaCl6", "space_group": "P-3m1", "property": "refractive index and optical absorption", "method": {"name": "r²SCAN+rVV10 by independent particles, moved to HSE06's gap, without excitons, local fields, phonons or spin–orbit coupling", "program": "dft", "known_error": "We have no test on magnets, and in our tests on 54 other crystals with direct gaps over 1.2 eV, it missed the refractive index measured below the gap by 3% on average."}, "notes": ["Spin–orbit coupling, which is left out, splits a partly filled f shell, and may change the gap and this spectrum markedly.", "The onsets share the error of HSE06's gap. We have no test on such magnets, and in our tests on four magnetic dioxides of actinides HSE06 missed the measured gap by 0.3 eV on average.", "The remaining notes are on the crystal's structure and ground state.", "Few compounds of Pa have been made, so a missing competing phase is likelier than usual.", "A partly filled 5f shell has several states in r²SCAN, and a calculation can end in one that is up to 0.1 eV per atom above the lowest, with another gap and another ranking of the magnetic orders.", "r²SCAN puts the filled 5f levels of protactinium too high and the empty ones too low, so the real gap may be much wider than r²SCAN's, as it was by 1.5 to 2 eV in our tests of three dioxides.", "With spin–orbit coupling a gap in r²SCAN+rVV10 is usually too narrow, so it needn't be nearer the real one than the gap without.", "r²SCAN+rVV10 can choose the wrong magnetic order, or give one to a crystal that really has none."], "caution": "Some of these results are doubtful; see the notes after them.", "structure": {"cell": {"a": 7.344, "c": 5.799}, "sites": [["Rb", "2d", "1/3", "2/3", 0.2591], ["Pa", "1a", 0, 0, 0], ["Cl", "6i", 0.1737, 0.8263, 0.7512]], "relaxed_in": "r²SCAN+rVV10", "starting_structure": "a calculated one, made by putting other elements into a structure from the Materials Project or the Crystallography Open Database and relaxing it with the learned potential PET-OMat"}, "values": {"refractive_index_at_long_wavelengths": 1.68, "electronic_permittivity": 2.82, "refractive_index_at_589_nm": 1.7, "refractive_index_at_589_nm_by_polarisation": {"across c": 1.71, "along c": 1.69}, "birefringence_at_long_wavelengths": 0.02, "birefringence_at_589_nm": 0.022, "abbe_number": 48, "onset_of_direct_absorption_at_1_per_μm_eV": 4.62, "onset_above_band_gap_eV": 1.24, "onset_of_direct_absorption_at_10_per_μm_eV": 6.64, "direct_absorption_at_589_nm_per_μm": 0, "efficiency_of_an_ideal_solar_cell_0.5_μm_thick_by_direct_absorption_percent": 0.2}, "ground_state": {"method": "r²SCAN+rVV10", "program": "dft", "energy_above_hull_meV_per_atom": 0, "magnetic_order": "ferromagnetic", "kind_of_order_is_decided_in_this_method": false}, "notes_on_the_results": {"notes": ["Every transition is moved up by 2.11 eV, which makes the least direct gap 3.38 eV, as in HSE06. That is also its band gap.", "The transition across r²SCAN+rVV10's least direct gap, at M, is forbidden or nearly so: its Kane energy 2|p|²/m is under 0.01 eV. No transition at that point up to 3.0 eV higher has a mean Kane energy of 1 eV.", "Direct absorption that is under 1 per μm, but can still matter in a thick piece, begins at the least direct gap of 3.38 eV.", "Some polarisation reaches 1 per μm at 3.54 eV, but from 3.59 to 4.59 eV none does, and only at 4.63 eV do they all. By axis, it is first reached at 4.63 eV across c and 3.54 eV along c. In between, the strongest absorption falls back to 0.00 per μm, at 4.05 eV.", "Up to 10 eV, the mean ε₂, smoothed by 0.1 eV, has peaks of 0.29 at 4.9 eV, 1.6 at 7.1 eV and 3.8 at 8.9 eV.", "The shift exceeds the gap that it corrects, so the strength of the absorption near the edge is uncertain. Where that absorption is strong, the index is uncertain too, even at long wavelengths. In a magnet one shift for all transitions is crude, and those within an ion's own shell, which colour many such crystals, are missing. With Pa, spin–orbit coupling could lower the edge by anything from almost nothing to about 1.2 eV, and no value from this spectrum is corrected for that. If p, d or f levels of Pa form a band edge, spin–orbit coupling mixes them, which can brighten a weak or forbidden transition, though not one that parity forbids, and can shrink the spread between polarisations. r²SCAN+rVV10 misplaces the f levels of Pa, so the transitions from or to them are unreliable.", "A weaker band lies below the main absorption, and the onset at 1 per μm may be either's.", "The remaining notes are on the crystal's structure and ground state.", "The ground state's moments on protactinium are the spins alone, without the orbital moments that spin–orbit coupling brings. The real moments on protactinium, and their order, may be quite different, or they may vanish.", "The magnetic order is undecided, since the lowest states are too close to rank with confidence.", "The gap depends on the order: in r²SCAN+rVV10 and on the same k-points, another state, with opposed spins and no net moment, has a gap that is 0.05 eV wider."]}, "run_times": {"this_property": ["HSE06 single point with band energies, 2 runs (9 atoms, 36 k-points, bands at 4 k-points, spin-polarised): 90 s to 1.7 min each on 16 vCPUs (AMD EPYC).", "PBEsol+U single point, 2 runs (9 atoms, 12 k-points, spin-polarised): 4 s each on 4 vCPUs (AMD EPYC).", "PBEsol+U search for the lowest filling of the orbitals (9 atoms, 12 k-points, spin-polarised, light settings): 4 s on 4 vCPUs (AMD EPYC).", "r²SCAN+rVV10 single point with independent-particle optics, 2 runs (9 atoms, 288 k-points, spin-polarised): 21 s (1 k-point for the optics, 27 empty bands) and 1.9 min (60 empty bands, k·p interpolation between the k-points) on 16 vCPUs (AMD EPYC).", "Together these used 88 vCPU-minutes."]}}